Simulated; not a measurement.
{"formula": "C8H18N2NiS2", "space_group": "Pc", "property": "orbital make-up of the electronic states", "method": {"name": "r²SCAN+rVV10, with Löwdin's projections of the states", "program": "our DFT code", "known_error": "In our tests on 61 crystals, our DFT code and VASP agreed within 0.05 eV on a centre and 1 point on a share nine times in ten, but another choice of orbitals often changes a share by 10 to 60% of itself, and typically moves a centre by 0.1 eV, or by 0.3 for an early metal's d and 0.7 for a metal's p."}, "notes": ["Our DFT code projects the states on free atoms' orbitals, made orthogonal by Löwdin's method, and our own script averages over energy, so counts and shares are approximate.", "A shell's centre is the mean energy of the middle 80% of its filled states, over all its element's atoms, and its marks are the means around their 10% and 90% points. Its count includes its share of the bonds, so a formally empty shell has one too.", "Energies are from the valence-band top, and states are counted down to −12 eV. A shell may have gaps between its marks, so its centre is a mean and needn't be a level. Weight in a distant band can pull a mark far out, and the centre too.", "The shares of the highest filled and the lowest empty state are means over any states that are degenerate with them. Those within 0.3 eV can differ, since a flatter band nearby can outweigh that state.", "The rest of the states lies in shells that aren't named, such as most elements' outer s, or in no orbital, as between the atoms. Most metals' empty p shells aren't projected on, so their neighbours' counts and shares take in part of that weight."], "caution": "Some of these results are doubtful; see the notes after them.", "values": {"filled_shells": {"N 2p": {"electrons_per_atom": 3.2, "centre_eV": -6.46, "lower_mark_eV": -9.8, "upper_mark_eV": -3.2}, "H 1s": {"electrons_per_atom": 0.7, "centre_eV": -6.58, "lower_mark_eV": -10.3, "upper_mark_eV": -4.1}, "Ni 3d": {"electrons_per_atom": 8.7, "centre_eV": -1.17, "lower_mark_eV": -3.5, "upper_mark_eV": -0.1}, "C 2p": {"electrons_per_atom": 2.9, "centre_eV": -6.62, "lower_mark_eV": -9.6, "upper_mark_eV": -4.4}, "S 3p": {"electrons_per_atom": 4.5, "centre_eV": -2.53, "lower_mark_eV": -5.6, "upper_mark_eV": -0.3}}, "shares_within_0.3_eV_of_the_valence_band_top_percent": {"Ni 3d": 58, "S 3p": 36, "H 1s": 2, "C 2p": 1, "the rest": 2}, "shares_within_0.3_eV_of_the_conduction_band_bottom_percent": {"Ni 3d": 48, "S 3p": 25, "N 2p": 12, "H 1s": 4, "C 2p": 3, "the rest": 9}, "shares_of_the_highest_filled_state_percent": {"Ni 3d": 54, "S 3p": 40, "H 1s": 2, "C 2p": 1, "the rest": 2}, "shares_of_the_lowest_empty_state_percent": {"Ni 3d": 49, "S 3p": 24, "N 2p": 11, "H 1s": 4, "C 2p": 3, "the rest": 9}}, "structure": {"cell": {"a": 8.555, "b": 9.106, "c": 7.562, "beta": 113.86}, "sites": [["N", "2a", 0, 0.2301, 0], ["N", "2a", 0.3355, 0.2296, 0.2364], ["H", "2a", 0.0114, -0.0029, 0.0222], ["H", "2a", 0.055, 0.3618, 0.2455], ["H", "2a", 0.2066, 0.0506, 0.2919], ["H", "2a", 0.2645, 0.1883, 0.4724], ["H", "2a", 0.2913, 0.4505, 0.2937], ["H", "2a", 0.4262, 0.0206, 0.2153], ["H", "2a", 0.4658, 0.3634, 0.4819], ["H", "2a", 0.4821, 0.4222, 0.2637], ["H", "2a", 0.5554, 0.1168, 0.427], ["H", "2a", 0.6659, 0.0933, 0.1527], ["H", "2a", 0.6737, 0.2714, 0.247], ["H", "2a", 0.7556, 0.3317, 0.9056], ["H", "2a", 0.7652, 0.2469, 0.6044], ["H", "2a", 0.7891, 0.4383, 0.6045], ["H", "2a", 0.8019, 0.074, 0.941], ["H", "2a", 0.9119, 0.0672, 0.7846], ["H", "2a", 0.9354, 0.4504, 0.9503], ["H", "2a", 0.9462, 0.1982, 0.2501], ["Ni", "2a", 0.2089, 0.2541, 0.9608], ["C", "2a", 0.0456, 0.2447, 0.211], ["C", "2a", 0.2157, 0.1694, 0.3161], ["C", "2a", 0.398, 0.3753, 0.3247], ["C", "2a", 0.4801, 0.1282, 0.2702], ["C", "2a", 0.5871, 0.1833, 0.1664], ["C", "2a", 0.85, 0.3374, 0.6788], ["C", "2a", 0.8767, 0.3455, 0.8884], ["C", "2a", 0.9271, 0.0829, 0.9332], ["S", "2a", 0.058, 0.3137, 0.6648], ["S", "2a", 0.4458, 0.2486, 0.9241]], "relaxed_in": "r²SCAN+rVV10", "starting_structure": "a measured one from the Crystallography Open Database"}, "ground_state": {"method": "r²SCAN+rVV10", "program": "our DFT code", "energy_above_hull_meV_per_atom": 135, "magnetic_order": "none"}, "notes_on_the_results": {"notes": ["What a shell has below the lowest energy that is counted, as in the 2s bands of N, O and F, is left out, so its count can be short. That limit may run through a band here, so the marks and centres of H 1s may depend on it.", "The remaining notes are on the crystal's structure and ground state.", "Its volume ends 7% smaller than in the measured structure from which it began. The calculation leaves out thermal and zero-point expansion.", "In our tests on crystals of molecules, so narrow a gap in r²SCAN+rVV10 was typically 40 to 50% narrower than HSE06's."]}, "run_times": {"this_property": ["Our DFT code, r²SCAN+rVV10 single point with density of states (62 atoms, 48 k-points, 336-point k-mesh for the density of states): 2.6 min on 16 vCPUs (AMD EPYC)."]}}